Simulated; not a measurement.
{"formula": "LaCuTeSe", "space_group": "P2_1/c", "property": "infrared spectrum", "method": {"name": "r²SCAN+rVV10, from the harmonic vibrations at Γ and the Born charges, with the response to a field in r²SCAN", "program": "dft", "known_error": "In our tests of r²SCAN on 200 measured infrared and Raman lines of 41 crystals, half of the frequencies were within 1.6% and nine in ten within 7%, soft ones worst, but no intensity was compared with a measurement."}, "notes": ["By symmetry, the optical modes are 12Ag + 12Bg, seen in Raman spectra alone; and 11Au + 10Bu, seen in infrared spectra alone.", "Only a few kinds of bond are examined in naming a mode's motion, so it may also stretch others.", "The lines are at their harmonic, transverse frequencies. Stability away from Γ wasn't calculated. Intensities are areas, averaged over directions and for a mole of the formula as it's written. A relative one has the largest as 100, and is null where symmetry forbids the line. Brackets give the direction of the field that is absorbed. Only the main shares of the kinetic energy are given.", "The values leave out spin–orbit coupling.", "The remaining notes are on the crystal's structure and ground state.", "r²SCAN+rVV10 puts Cu's and Ag's filled d levels too high, so such a compound's gap is typically 0.6 to 1.1 eV too narrow, and can close.", "With spin–orbit coupling a gap in r²SCAN+rVV10 is usually too narrow, so it needn't be nearer the real one than the gap without."], "caution": "Some of these results are doubtful; see the notes after them.", "structure": {"cell": {"a": 6.645, "b": 7.897, "c": 7.573, "beta": 94.96}, "sites": [["La", "4e", 0.1582, 0.0353, 0.2842], ["Cu", "4e", 0.4453, 0.655, 0.4549], ["Te", "4e", 0.3801, 0.1059, 0.7234], ["Se", "4e", 0.0967, 0.7254, 0.5002]], "relaxed_in": "r²SCAN+rVV10", "starting_structure": "a calculated one from the Open Quantum Materials Database"}, "values": {"infrared_active_lines": 21, "strongest_line_cm-1": 157, "its_intensity_km_per_mol": 155, "total_intensity_km_per_mol": 912, "highest_polar_longitudinal_frequency_cm-1": 209, "lines": [{"frequency_cm-1": 58, "symmetry": "Bu (⊥ b)", "relative_intensity": 26, "raman_active": false, "kinetic_energy": "Te 35%, La 33%, Cu 19%"}, {"frequency_cm-1": 59, "symmetry": "Au (∥ b)", "relative_intensity": 0, "raman_active": false, "kinetic_energy": "Cu 47%, Te 34%"}, {"frequency_cm-1": 61, "symmetry": "Ag", "relative_intensity": null, "raman_active": true, "kinetic_energy": "Cu 43%, Te 43%"}, {"frequency_cm-1": 61, "symmetry": "Bg", "relative_intensity": null, "raman_active": true, "kinetic_energy": "La 58%, Te 29%"}, {"frequency_cm-1": 72, "symmetry": "Au (∥ b)", "relative_intensity": 0, "raman_active": false, "kinetic_energy": "La 58%, Te 18%"}, {"frequency_cm-1": 76, "symmetry": "Ag", "relative_intensity": null, "raman_active": true, "kinetic_energy": "La 63%, Se 18%, Te 15%"}, {"frequency_cm-1": 78, "symmetry": "Ag", "relative_intensity": null, "raman_active": true, "kinetic_energy": "Te 46%, La 31%"}, {"frequency_cm-1": 81, "symmetry": "Ag", "relative_intensity": null, "raman_active": true, "kinetic_energy": "Cu 33%, Te 30%, Se 19%"}, {"frequency_cm-1": 82, "symmetry": "Bu (⊥ b)", "relative_intensity": 2, "raman_active": false, "kinetic_energy": "Cu 77%"}, {"frequency_cm-1": 82, "symmetry": "Bg", "relative_intensity": null, "raman_active": true, "kinetic_energy": "Te 49%, Cu 43%"}, {"frequency_cm-1": 84, "symmetry": "Au (∥ b)", "relative_intensity": 3, "raman_active": false, "kinetic_energy": "La 42%, Cu 25%, Te 18%"}, {"frequency_cm-1": 88, "symmetry": "Bg", "relative_intensity": null, "raman_active": true, "kinetic_energy": "La 60%, Se 21%"}, {"frequency_cm-1": 90, "symmetry": "Au (∥ b)", "relative_intensity": 6, "raman_active": false, "kinetic_energy": "La 55%, Cu 22%, Te 21%"}, {"frequency_cm-1": 90, "symmetry": "Ag", "relative_intensity": null, "raman_active": true, "kinetic_energy": "La 47%, Cu 29%, Te 21%"}, {"frequency_cm-1": 91, "symmetry": "Bu (⊥ b)", "relative_intensity": 37, "raman_active": false, "kinetic_energy": "Te 37%, La 31%, Cu 29%"}, {"frequency_cm-1": 96, "symmetry": "Bg", "relative_intensity": null, "raman_active": true, "kinetic_energy": "Cu 40%, Te 29%, Se 15%"}, {"frequency_cm-1": 99, "symmetry": "Au (∥ b)", "relative_intensity": 6, "raman_active": false, "kinetic_energy": "Cu 42%, La 38%"}, {"frequency_cm-1": 103, "symmetry": "Bg", "relative_intensity": null, "raman_active": true, "kinetic_energy": "Cu 59%, La 26%"}, {"frequency_cm-1": 112, "symmetry": "Ag", "relative_intensity": null, "raman_active": true, "kinetic_energy": "La 43%, Cu 37%, Te 19%"}, {"frequency_cm-1": 112, "symmetry": "Au (∥ b)", "relative_intensity": 1, "raman_active": false, "kinetic_energy": "Te 69%"}, {"frequency_cm-1": 119, "symmetry": "Bg", "relative_intensity": null, "raman_active": true, "kinetic_energy": "Te 49%, La 34%, Cu 15%"}, {"frequency_cm-1": 120, "symmetry": "Bu (⊥ b)", "relative_intensity": 67, "raman_active": false, "kinetic_energy": "Te 44%, La 24%, Cu 19%"}, {"frequency_cm-1": 122, "symmetry": "Ag", "relative_intensity": null, "raman_active": true, "kinetic_energy": "Te 37%, Se 28%, La 21%"}, {"frequency_cm-1": 128, "symmetry": "Au (∥ b)", "relative_intensity": 45, "raman_active": false, "kinetic_energy": "Te 50%, Cu 38%"}, {"frequency_cm-1": 128, "symmetry": "Ag", "relative_intensity": null, "raman_active": true, "kinetic_energy": "Te 33%, La 28%, Se 23%"}, {"frequency_cm-1": 132, "symmetry": "Bu (⊥ b)", "relative_intensity": 31, "raman_active": false, "kinetic_energy": "Te 33%, Cu 32%, Se 29%"}, {"frequency_cm-1": 138, "symmetry": "Bu (⊥ b)", "relative_intensity": 8, "raman_active": false, "kinetic_energy": "Se 50%, Te 24%"}, {"frequency_cm-1": 140, "symmetry": "Bg", "relative_intensity": null, "raman_active": true, "kinetic_energy": "La 61%, Te 21%"}, {"frequency_cm-1": 141, "symmetry": "Ag", "relative_intensity": null, "raman_active": true, "kinetic_energy": "Se 51%, Cu 18%, La 17%"}, {"frequency_cm-1": 142, "symmetry": "Bg", "relative_intensity": null, "raman_active": true, "kinetic_energy": "Te 60%, Se 16%"}, {"frequency_cm-1": 148, "symmetry": "Bg", "relative_intensity": null, "raman_active": true, "kinetic_energy": "Cu 49%, Te 32%, Se 17%"}, {"frequency_cm-1": 148, "symmetry": "Au (∥ b)", "relative_intensity": 3, "raman_active": false, "kinetic_energy": "Cu 48%, Te 41%"}, {"frequency_cm-1": 152, "symmetry": "Bu (⊥ b)", "relative_intensity": 50, "raman_active": false, "kinetic_energy": "Te 49%, Cu 42%"}, {"frequency_cm-1": 155, "symmetry": "Bu (⊥ b)", "relative_intensity": 2, "raman_active": false, "kinetic_energy": "La 86%"}, {"frequency_cm-1": 156, "symmetry": "Ag", "relative_intensity": null, "raman_active": true, "kinetic_energy": "Cu 60%, Te 34%"}, {"frequency_cm-1": 157, "symmetry": "Au (∥ b)", "relative_intensity": 100, "raman_active": false, "kinetic_energy": "Se 58%, La 30%"}, {"frequency_cm-1": 161, "symmetry": "Bu (⊥ b)", "relative_intensity": 96, "raman_active": false, "kinetic_energy": "Se 68%, La 25%"}, {"frequency_cm-1": 166, "symmetry": "Bg", "relative_intensity": null, "raman_active": true, "kinetic_energy": "Se 56%, Te 17%, Cu 15%"}, {"frequency_cm-1": 173, "symmetry": "Ag", "relative_intensity": null, "raman_active": true, "kinetic_energy": "Se 72%, La 20%"}, {"frequency_cm-1": 179, "symmetry": "Bg", "relative_intensity": null, "raman_active": true, "kinetic_energy": "Se 67%, Cu 26%", "motion": "stretches Cu–Se"}, {"frequency_cm-1": 184, "symmetry": "Au (∥ b)", "relative_intensity": 3, "raman_active": false, "kinetic_energy": "Se 70%, Cu 25%", "motion": "stretches Cu–Se"}, {"frequency_cm-1": 184, "symmetry": "Au (∥ b)", "relative_intensity": 65, "raman_active": false, "kinetic_energy": "Se 81%"}, {"frequency_cm-1": 184, "symmetry": "Ag", "relative_intensity": null, "raman_active": true, "kinetic_energy": "Se 64%, Cu 27%", "motion": "stretches Cu–Se"}, {"frequency_cm-1": 186, "symmetry": "Bu (⊥ b)", "relative_intensity": 36, "raman_active": false, "kinetic_energy": "Se 67%, Cu 25%", "motion": "stretches Cu–Se"}, {"frequency_cm-1": 187, "symmetry": "Bg", "relative_intensity": null, "raman_active": true, "kinetic_energy": "Se 81%"}]}, "ground_state": {"method": "r²SCAN+rVV10", "program": "dft", "energy_above_hull_meV_per_atom": 0, "magnetic_order": "none"}, "notes_on_the_results": {"notes": ["The second strongest line, at 161 cm⁻¹, is 96% as strong as the strongest, so a small error could make them change places.", "The Born charges, as means over directions and each element's atoms, are 4.54 for La, 0.75 for Cu, −2.46 for Te and −2.82 for Se. A line's dipole needn't follow from the mean Born charges, since their principal values run from 0.45 to 1.06 for Cu, from −2.90 to −1.97 for Te and from −3.48 to −2.34 for Se."]}, "run_times": {"this_property": ["r²SCAN+rVV10 finite-difference Γ-point phonons with their ground state (16 atoms, 112 k-points): 5.7 min on 16 vCPUs (AMD EPYC).", "r²SCAN DFPT permittivity and Born charges with their ground state (16 atoms, 112 k-points, further k-points of its own for the field's response): 5.9 min on 16 vCPUs (Intel Xeon).", "Together these used 3.1 vCPU-hours."]}}